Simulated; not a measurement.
{"formula": "TaB", "space_group": "Cmcm", "property": "surface energy and work function", "of": {"face": "(0 0 1)", "termination": "TaB, with TaB at 1.58 Å beneath it as cut"}, "method": {"name": "r²SCAN on a slab", "program": "dft", "known_error": "In our r²SCAN tests, work functions were 0.2 eV too low on average and up to 0.7 (37 faces of 16 crystals), and five elements' mean surface energies within 21% of measurement; compounds' are untested."}, "notes": ["The surface stress is rough: in our test on one face of a metal, it went from 0.8 to 1.9 N/m with the mesh and the thickness.", "The cut breaks 35.1 Ta–Ta (2.91 to 3.16 Å), 28.1 Ta–B (2.39 Å) and 7.0 B–B (1.89 Å) bonds per nm², for the two new faces together.", "The slab is bare and stoichiometric. A learned potential (PET-OMat) chose its cut and starting positions, from which r²SCAN relaxed it. A reconstruction may have been missed, and no other thickness was tried.", "The values leave out spin–orbit coupling."], "values": {"surface_energy_J_per_m2": 3.61, "work_function_eV": 3.6, "tensile_surface_stress_averaged_over_directions_N_per_m": 2.8, "outer_atoms_move_out_from_slab_middle_A": {"Ta": -0.09, "B": -0.1}}, "measured": ["Measured on TaB (Cmcm): work function 2.89 eV.", "Measured on TaB (Cmcm): work function 2.9 eV."], "structure": {"cell": {"a": 3.279, "b": 8.683, "c": 3.155}, "sites": [["Ta", "4c", 0, 0.1455, 0.25], ["B", "4c", 0, 0.44, 0.25]], "relaxed_in": "r²SCAN", "starting_structure": "a measured one from the Crystallography Open Database", "slab": {"atoms": 20, "thickness_A": 15.8, "surface_cell": {"a": 3.28, "b": 4.64, "gamma": 69.3}}}, "ground_state": {"method": "r²SCAN", "program": "dft", "energy_above_hull_meV_per_atom": 0, "magnetic_order": "none"}, "run_times": {"this_property": ["The learned potential PET-OMat, first guess at the structure, which DFT may not use (4 atoms): 11 s on 4 vCPUs (AMD EPYC).", "The learned potential PET-OMat, screening and relaxations of candidate slabs, 4 runs (at most 112 atoms): from 20 s (1 face) to 87 s (12 faces) on 16 vCPUs, summing to 2.7 min.", "r²SCAN relaxation in a fixed cell, 4 runs (cell with vacuum): from 17 s (16 atoms, 132 k-points, 4 steps) to 46 s (20 atoms, 96 k-points, 5 steps) on 16 vCPUs (AMD EPYC), summing to 1.9 min.", "r²SCAN single point, 4 runs (cell with vacuum): from 7 s (16 atoms, 306 k-points) to 16 s (20 atoms, 216 k-points) on 16 vCPUs (AMD EPYC), summing to 41 s.", "r²SCAN single point, 3 runs (4 atoms): from 11 s (6,069 k-points) to 20 s (4,752 k-points) on 4 vCPUs (AMD EPYC), summing to 44 s.", "Together these used 89 vCPU-minutes.", "These runs were for 4 cuts of its faces together."]}}